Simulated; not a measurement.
{"formula": "Sr6N3Br2Cl", "space_group": "P-3m1", "property": "relaxed structure and formation energy", "method": {"name": "r²SCAN", "program": "dft", "known_error": "On compounds other than oxides and halides in our tests, it missed measured formation enthalpies by 0.06 eV per atom and volumes by 1.6% on average. Its competing phases and elements may have used any of our builds. Put on one zero, their energies agreed within 0.13 meV per atom in nine of ten, but about one magnetic run in fifty ended in another state."}, "notes": ["A learned potential took the relaxation's first steps, and DFT finished it. No distortion of lower symmetry was looked for, except any that an order of spins or orbitals brings, so the crystal may be unstable against one.", "The hull is built from a list of measured and predicted phases of these elements, in the same method. Most of those were relaxed by a learned potential and then loosely by DFT, which in a few left the potential's cell as it was.", "A label such as Sr1 counts that element's sites, in the structure's order.", "Our list of phases has no other structure of this formula, so none was compared.", "The gap in r²SCAN is typically 20 to 30% too narrow, by our tests."], "structure": {"cell": {"a": 3.918, "c": 21.691}, "sites": [["Sr", "2c", 0, 0, 0.2771], ["Sr", "2d", "1/3", "2/3", 0.0615], ["Sr", "2d", "1/3", "2/3", 0.5999], ["N", "1a", 0, 0, 0], ["N", "2d", "1/3", "2/3", 0.3386], ["Br", "2d", "1/3", "2/3", 0.8307], ["Cl", "1b", 0, 0, 0.5]], "relaxed_in": "r²SCAN", "before_relaxation": {"source": "a guess, made by putting other elements into another crystal's structure, and relaxing or resizing it with learned potentials", "space_group": "P-3m1", "cell": {"a": 3.933, "c": 21.719}, "sites": [["Sr", "2c", 0, 0, 0.2763], ["Sr", "2d", "1/3", "2/3", 0.0613], ["Sr", "2d", "1/3", "2/3", 0.6006], ["N", "1a", 0, 0, 0], ["N", "2d", "1/3", "2/3", 0.3377], ["Br", "2d", "1/3", "2/3", 0.8313], ["Cl", "1b", 0, 0, 0.5]]}}, "values": {"formation_energy_eV_per_atom": -1.572, "energy_above_hull_meV_per_atom": 0, "cohesive_energy_eV_per_atom": 4.0, "band_gap_eV": 2.26, "gap_is_direct": true, "least_direct_gap_eV": 2.26, "density_g_per_cm3": 4.39, "volume_Å3_per_atom": 24.03, "magnetic_order": "none", "dimensions_of_bonding": 3, "is_polar": false, "nearest_neighbours_Å": {"Sr–N": 2.63, "Sr–Cl": 3.13, "Sr–Br": 3.25}, "neighbours": {"Sr1 and Sr2": "3 N at 2.63 Å and 3 Br at 3.25 Å [SrN₃Br₃ octahedron, angles 74 to 96°]", "Sr3": "3 N at 2.63 Å and 3 Cl at 3.13 Å [SrN₃Cl₃ octahedron, angles 77 to 97°]", "N1 and N2": "6 Sr at 2.63 Å", "Br": "6 Sr at 3.25 Å", "Cl": "6 Sr at 3.13 Å"}, "shortest_distances_of_other_pairs_Å": {"Sr–Sr": 3.5}, "lowest_mixture_of_other_formulas": [{"formula": "Sr2NBr", "space_group": "R-3m", "share_of_atoms": 0.583, "formation_energy_eV_per_atom": -1.519, "structure_is_from": "the Materials Project"}, {"formula": "Sr10N5BrCl4", "space_group": "R-3m", "share_of_atoms": 0.417, "formation_energy_eV_per_atom": -1.648, "structure_is_by_analogy": true}], "energy_above_that_mixture_meV_per_atom": 0}, "notes_on_the_results": {"notes": ["Through their 3 N and 3 Br, Sr1 and Sr2 each share edges with 12 Sr, and corners with 6 Sr (Sr–N/Br–Sr 180°). Through its 3 N and 3 Cl, Sr3 shares edges with 12 Sr, and corners with 6 Sr (Sr–N/Cl–Sr 180°).", "The formation energy is relative to fcc Sr (ferromagnetic in r²SCAN, unlike the real metal; the moments lower that metal by about 8 meV per Sr atom), N₂ molecules, solid Br₂ and Cl₂ molecules.", "The relaxed crystal is itself among the listed phases, one built by analogy with a form of Ca₆N₃Br₂Cl.", "No moments survive from a start with parallel spins.", "The band gap is direct, at M."]}, "run_times": {"relaxation_and_ground_state": ["The learned potential PET-MAD, first guess at the structure, which DFT may not use (12 atoms): 14 s on 4 vCPUs (AMD EPYC).", "r²SCAN single point, 2 runs (12 atoms): 19 s (36 k-points, spin-polarised) and 20 s (200 k-points) on 4 vCPUs (Intel Xeon).", "r²SCAN relaxation (12 atoms, 36 k-points, 5 steps): 20 s on 4 vCPUs (Intel Xeon).", "r²SCAN single point with band energies, 2 runs (12 atoms, 36 k-points): 14 s (bands at 30 k-points) and 21 s (bands at 50 k-points) on 4 vCPUs (Intel Xeon).", "Together these used 7.2 vCPU-minutes."]}}